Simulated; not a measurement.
{"formula": "WTe2", "space_group": "P6_3/mmc", "property": "Seebeck coefficient against doping and temperature", "of": {"carriers": "electrons"}, "method": {"name": "Boltzmann equation at a constant relaxation time, on HSE06's bands with spin–orbit coupling, as our own script fitted them to its levels and r²SCAN's", "program": "The DFT code and BoltzTraP2 26.3.1", "known_error": "In our tests on 16 doped crystals with gaps under 1 eV in r²SCAN, it missed 66 measured coefficients by 20 μV/K in the median, and nine in ten by under 70. Our checks add no k-points between the lines that a note describes, so a value can occasionally be off by several times what they show, above all where many bands cross near an edge, as in a supercell."}, "notes": ["Each mass is that of one parabolic band with as many electrons and the same conductivity or Seebeck coefficient. Those are of the electrons alone, and count the undoped crystal's own among them.", "The values without an axis are for grains of all orientations side by side.", "While one sign of carrier conducts, the coefficient depends on how the relaxation time changes with energy, and not on its length. The second set of values has scattering in proportion to the density of states, which in doped crystals missed measurements by more, nearly always falling short, and sometimes had the wrong sign.", "The highest power factor is sought among the dopings of 10¹⁷ to 10²¹ per cm³ that give the coefficient the carriers' own sign, and leave the Fermi level within 0.5 eV of the gap.", "Doping only moves the Fermi level in the static crystal's bands, which is crude at 10²¹ per cm³. Phonon drag and polarons are left out, and whether the crystal can be so doped or so heated isn't calculated.", "The remaining notes are on the crystal's structure and ground state.", "A real form can lie above another if it is made at high pressure or temperature. DFT can also misrank two forms, as r²SCAN puts rutile above anatase, and hcp Co above bcc.", "Without spin–orbit coupling, a narrow gap in r²SCAN+rVV10 of a compound of Sb, Te, Hg or Tl can be too wide as well as too narrow.", "With spin–orbit coupling a gap in r²SCAN+rVV10 is usually too narrow, so it needn't be nearer the real one than the gap without."], "caution": "Some of these results are doubtful; see the notes after them.", "structure": {"cell": {"a": 3.539, "c": 14.212}, "sites": [["W", "2c", "1/3", "2/3", 0.25], ["Te", "4f", "1/3", "2/3", 0.6234]], "relaxed_in": "r²SCAN+rVV10", "starting_structure": "a calculated one from the Materials Project"}, "values": {"net_doping_per_cm3": [1e+18, 1e+19, 1e+20, 1e+21], "seebeck_coefficient_microvolt_per_K": {"300 K": [-562, -366, -188, -64], "600 K": [-672, -475, -282, -110], "900 K": [-565, -523, -328, -142]}, "seebeck_coefficient_with_scattering_by_density_of_states_microvolt_per_K": {"300 K": [-492, -295, -115, -41], "600 K": [-596, -399, -210, -72], "900 K": [-289, -455, -268, -100]}, "seebeck_coefficient_by_axis_microvolt_per_K": {"a": {"300 K": [-568, -372, -196, -68], "600 K": [-680, -483, -290, -114], "900 K": [-546, -528, -334, -145]}, "c": {"300 K": [-546, -349, -167, -48], "600 K": [-644, -446, -254, -90], "900 K": [-654, -500, -304, -126]}}, "conductivity_over_relaxation_time_1e18_per_ohm_m_s": {"300 K": [0.063, 0.62, 6.1, 53], "600 K": [0.056, 0.56, 5.5, 50], "900 K": [0.064, 0.51, 5.0, 45]}, "conductivity_over_relaxation_time_by_axis_1e18_per_ohm_m_s": {"a": {"300 K": [0.069, 0.69, 6.8, 66], "600 K": [0.066, 0.66, 6.5, 62], "900 K": [0.079, 0.61, 6.1, 56]}, "c": {"300 K": [0.05, 0.5, 4.6, 28], "600 K": [0.037, 0.37, 3.5, 25], "900 K": [0.034, 0.29, 2.8, 22]}}, "undoped_seebeck_coefficient_microvolt_per_K": {"600 K": -82, "900 K": -104}, "undoped_seebeck_coefficient_with_scattering_by_density_of_states_microvolt_per_K": {"600 K": 425, "900 K": 276}, "undoped_seebeck_coefficient_by_axis_microvolt_per_K": {"a": {"600 K": 25, "900 K": -43}, "c": {"600 K": -805, "900 K": -544}}, "undoped_conductivity_over_relaxation_time_1e18_per_ohm_m_s": {"600 K": 0.00092, "900 K": 0.038}, "undoped_conductivity_over_relaxation_time_by_axis_1e18_per_ohm_m_s": {"a": {"600 K": 0.0012, "900 K": 0.05}, "c": {"600 K": 0.00036, "900 K": 0.014}}, "undoped_carriers_of_each_sign_per_cm3": {"600 K": 8300000000000000.0, "900 K": 4e+17}, "fermi_level_above_the_conduction_band_bottom_eV": {"300 K": [-0.1, -0.04, 0.03, 0.17], "600 K": [-0.27, -0.15, -0.02, 0.16], "900 K": [-0.45, -0.28, -0.1, 0.13]}, "conductivity_mass_in_electron_masses": {"300 K": [0.45, 0.45, 0.46, 0.53], "600 K": [0.5, 0.5, 0.51, 0.57], "900 K": [0.56, 0.56, 0.56, 0.63]}, "seebeck_mass_in_electron_masses": {"300 K": [1.7, 1.7, 1.9, 2.2], "600 K": [2.0, 2.0, 2.0, 2.0], "900 K": [2.0, 2.0, 2.0, 1.9]}, "highest_power_factor_over_relaxation_time_1e10_W_per_m_K2_s": {"300 K": 28, "600 K": 66, "900 K": 93}, "doping_at_that_power_factor_per_cm3": {"300 K": 4e+20, "600 K": 5e+20, "900 K": 7e+20}, "seebeck_coefficient_at_that_power_factor_microvolt_per_K": {"300 K": -108, "600 K": -153, "900 K": -171}, "gap_of_these_bands_eV": 0.98}, "ground_state": {"method": "r²SCAN+rVV10", "program": "dft", "energy_above_hull_meV_per_atom": 30, "magnetic_order": "none"}, "notes_on_the_results": {"notes": ["The bands are r²SCAN's, corrected by a fit to HSE06's own levels at 40 k-points. Near the edges the fit misses a point that is left out of it by about 5 meV, on average.", "The bands have a gap of 0.98 eV. HSE06 was made self-consistent on a thin k-mesh, which can widen a narrow gap by about 0.05 eV.", "The sums count the calculated bands' states within 1.2 eV of the band edges, with BoltzTraP2's limit on the Fermi function's argument (fd._FD_XMAX) set to 60. For the second set, our script finds the mean squared velocity at each energy in bins of 0.005 meV, on up to eight randomly shifted k-meshes.", "BoltzTraP2 interpolated the bands from 324 k-points that symmetry leaves distinct, and misses further points near the edges by about 1 meV. The crystal's lattice planes lie up to 14.2 Å apart, so each k-point near a band edge was put on a line of 12 across the zone, at right angles to those planes. As a check, the sums were repeated with lines of half as many, and with a Fourier series that is smoother from one line to the next, each time with other random shifts. That changes the given tables of Seebeck coefficients and conductivities by 2% or less, with a coefficient's size taken as at least 86 μV/K and at most 500.", "The undoped crystal's own electrons and holes change the coefficient by 10 μV/K or more up to 10¹⁸ per cm³ at 900 K, and the second set's often at heavier doping and lower temperature too. Those values hang on the gap, and on giving electrons and holes the same relaxation time.", "The undoped values hang on the gap, and the coefficient above all on the assumption that electrons and holes have the same relaxation time. At 600 and 900 K the two sets disagree even in its sign, so the bands alone don't settle it. At 600 K they hold only for a perfect crystal, since a real one's defects can outnumber so few carriers. At 300 K so few carriers cross the gap that they aren't given.", "The remaining notes are on the crystal's structure and ground state.", "The crystal lies 30 meV per atom above another structure of this formula, one from the Materials Project in space group Pmn2_1."]}, "run_times": {"this_property": ["r²SCAN single point, 2 runs (6 atoms): 4 s (98 k-points) and 4 s (363 k-points) on 4 vCPUs (AMD EPYC 9R45).", "r²SCAN single point with band energies, 3 runs (6 atoms, 98 k-points): from 4 s (bands at 24 k-points) to 6 s (bands at 14 k-points) on 4 vCPUs, summing to 16 s.", "r²SCAN+SOC single point with band energies, 5 runs (6 atoms, 98 k-points): from 8 s (bands at 32 k-points) to 21 s (bands at 93 k-points) on 16 vCPUs, summing to 79 s.", "r²SCAN+SOC single point with band energies, 2 runs (6 atoms, 98 k-points): 15 s (bands at 17 k-points) and 15 s (bands at 10 k-points) on 4 vCPUs (AMD EPYC).", "Gaussian-process model of a hybrid's correction to the bands, 3 runs: 1 s each on 4 vCPUs (AMD EPYC), summing to 3 s.", "HSE06+SOC single point with band energies, 2 runs (6 atoms, 50 k-points, light settings): 63 s (bands at 12 k-points) and 76 s (bands at 18 k-points) on 16 vCPUs (AMD EPYC).", "BoltzTraP2, band interpolation and Boltzmann transport, 3 runs (6 atoms, 8 bands): from 17 s (234 irreducible k-points) to 23 s (324 irreducible k-points) on 4 vCPUs (AMD EPYC), summing to 58 s.", "Together these used 66 vCPU-minutes."]}}